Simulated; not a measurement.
{"material": "amorphous Sb₁₉S₇₆Se₅", "family": "infrared chalcogenide glasses", "design": {"base": "S", "second": "Sb", "second_percent": 19, "third": "Se", "third_percent": 5, "fourth": null, "fourth_percent": 0}, "nominal_atomic_percent": {"S": 76.0, "Sb": 19.0, "Se": 5.0}, "method": "One cell of this glass. A learned potential (a NEP) made a melt of about 100 atoms at 1400 K. The DFT code then cooled it on r²SCAN+rVV10's own forces, from 1200 to 300 K at 14 K/ps under 0.3 GPa, at Γ, with large-core PAW datasets, a cutoff of 300 eV, a smearing of 0.15 eV, steps of 7 fs and a loose convergence of the electrons. It then relaxed the atoms and the volume at 0 K, with its usual datasets. One cell's values scatter about the glass's. The load was chosen to bring six trial glasses near their measured densities when a learned potential cooled them. So fast a quench leaves more disorder than a real glass has, and the composition may really crystallise or unmix. The DFT code calculated the cells in r²SCAN+rVV10 at Γ, without spin. A cell counts as relaxed if no force is over 0.15 eV/Å. A learned potential proposes how the ions follow a strain or a field, and directions in which it slides are pinned. That can leave one cell's modulus a fifth too high. The moduli are Voigt's averages, an upper bound. Neighbours are counted within 0.4 Å of the sum of their covalent radii but not across four-membered rings, and their means are over the atoms. The mean bond length averages each kind of bond's median. The formation energy is from the elements' crystals, in the same build and at the same cutoff but on their own k-meshes, with no correction. The electrons' responses are plain r²SCAN's. ε∞ and the Born charges are by perturbation theory, on a shifted 2×2×2 mesh. The spectrum is the DFT code's, of independent electrons on a 2×2×2 mesh, with the empty bands raised by HSE06's shift. Tauc's line is fitted where α is 100,000 to 400,000 per cm. The index is at 1550 nm, from that spectrum alone. The index leaves out the defects' absorption, below the Tauc gap or under 0.25 eV in r²SCAN. From that cut up to the foot of the range of Tauc's fit, or to 0.2 eV above the cut if that is higher, ε₂ is capped by a curve of Tauc's form, (1 − cut/E)², which is scaled to meet the spectrum there, so that ε₂ falls to zero with no step. That shape is a choice. The cut, and the share of ε₂ that the cap keeps, are the whole glass's. A nearly gapless cell's index can be a fifth from the others'.", "check_against_measurements": "None of these values has been checked against measurements.", "atoms_in_the_cell": {"S": 74, "Sb": 18, "Se": 5}, "density_g_per_cm3": 3.013, "youngs_modulus_gpa": null, "mean_coordination": 2.206, "mean_bond_length_angstrom": 2.292, "formation_energy_ev_per_atom": -0.042, "static_dielectric_constant": 7.687, "refractive_index": 2.344, "tauc_gap_ev": 2.056, "bulk_modulus_gpa": null, "shear_modulus_gpa": null, "electronic_dielectric_constant": 5.682, "hse06_gap_between_levels_at_gamma_ev": 2.167, "failures": [], "structure_relaxed_by_dft": {"cubic_cell_side_angstrom": 13.982, "positions_angstrom": {"S": [[11.555, 1.825, 0.039], [8.353, 10.013, 11.905], [9.264, 5.751, 4.101], [5.591, 1.612, 3.608], [6.591, 9.663, 8.987], [6.715, 7.745, 9.598], [6.349, 10.114, 1.445], [12.091, 3.775, 13.565], [11.512, 1.629, 10.189], [12.627, 6.995, 10.536], [7.556, 0.278, 7.016], [5.494, 2.894, 6.389], [4.319, 4.99, 11.578], [10.472, 4.775, 12.827], [7.554, 5.297, 0.327], [4.802, 7.264, 3.515], [6.971, 4.02, 1.864], [3.956, 7.028, 11.438], [2.804, 7.233, 13.103], [1.358, 2.35, 1.008], [13.725, 6.181, 9.006], [1.429, 6.901, 5.939], [2.658, 12.939, 7.042], [1.125, 10.246, 0.286], [8.453, 12.547, 7.786], [9.608, 3.906, 7.336], [11.803, 1.497, 6.691], [12.05, 3.51, 9.83], [6.066, 13.131, 10.552], [9.534, 5.828, 0.394], [3.362, 0.847, 6.589], [2.142, 0.449, 1.117], [7.28, 8.452, 12.714], [11.079, 1.868, 2.044], [10.56, 8.966, 2.229], [7.064, 10.066, 4.522], [6.312, 2.202, 12.608], [6.988, 4.758, 9.008], [12.533, 13.387, 3.708], [3.148, 4.961, 8.307], [2.637, 11.425, 13.549], [10.333, 10.329, 9.004], [13.776, 9.47, 7.074], [12.162, 8.21, 1.153], [3.607, 11.644, 3.756], [11.991, 10.883, 10.079], [6.122, 0.477, 1.961], [10.908, 6.41, 5.116], [0.451, 1.39, 8.621], [1.551, 11.291, 9.935], [8.441, 9.396, 5.906], [3.01, 0.469, 11.47], [6.554, 4.461, 5.571], [4.587, 10.154, 8.836], [13.701, 0.716, 6.784], [3.966, 9.607, 6.929], [13.218, 12.046, 2.293], [10.251, 10.172, 5.376], [3.906, 2.716, 3.268], [5.67, 9.28, 13.672], [1.203, 9.503, 10.886], [12.543, 5.782, 4.012], [9.435, 13.707, 4.513], [1.077, 6.313, 12.45], [7.456, 13.669, 5.066], [1.223, 3.611, 5.264], [2.21, 10.123, 4.024], [13.378, 0.509, 10.091], [10.131, 10.144, 12.908], [7.939, 13.252, 13.592], [11.986, 12.168, 0.663], [7.788, 2.065, 11.212], [12.806, 1.342, 3.072], [10.558, 8.428, 8.234]], "Sb": [[1.341, 13.481, 12.98], [9.78, 11.088, 1.194], [13.648, 11.541, 8.319], [8.79, 3.482, 5.089], [4.621, 11.803, 6.018], [1.988, 4.083, 11.872], [8.381, 13.548, 11.271], [1.381, 7.931, 8.146], [10.497, 12.423, 6.405], [13.418, 7.988, 3.288], [4.952, 3.401, 8.812], [3.203, 8.665, 2.268], [12.049, 3.893, 7.271], [7.768, 1.86, 0.736], [5.077, 13.745, 12.658], [6.971, 8.181, 2.903], [3.12, 5.109, 5.834], [2.105, 1.481, 4.509]], "Se": [[6.736, 6.479, 7.678], [13.747, 9.905, 12.496], [1.454, 6.741, 2.285], [3.011, 3.607, 0.201], [10.494, 6.99, 9.89]]}}, "notes_on_the_results": {"why_null": "Values of youngs_modulus_gpa, bulk_modulus_gpa and shear_modulus_gpa that aren't known to be sound are left out."}, "run_times": ["melt and quench on a learned NEP in LAMMPS, and an anneal on PET-MAD-S 1.6, of which only 4 hot melts are used here, 6 runs (97 to 103 atoms): 1,372 to 2,031 s each on 4 vCPUs (AMD EPYC).", "r²SCAN+rVV10 dynamics in the DFT code, for one of a quench's four stages, 16 runs (97 to 103 atoms): 267 to 390 s each on one H100.", "r²SCAN+rVV10 relaxation, 4 runs (97 to 103 atoms): 55 to 143 s each on 8 vCPUs (AMD EPYC).", "r²SCAN optical spectrum and HSE06 levels in the DFT code, 4 runs (97 to 103 atoms): 60 to 663 s each on 16 vCPUs (AMD EPYC, Intel Xeon).", "r²SCAN+rVV10 elastic constants in the DFT code, with the ions' moves proposed by the learned potential PET-MAD-S 1.6, 4 runs (97 to 103 atoms): 411 to 528 s each on 16 vCPUs (Intel Xeon).", "r²SCAN response to a field in the DFT code, 4 runs (97 to 103 atoms): 15 to 18 s each on one H100.", "r²SCAN+rVV10 force constants in the DFT code, along moves proposed by the learned potential PET-MAD-S 1.6, 4 runs (97 to 103 atoms): 122 to 186 s each on 16 vCPUs (AMD EPYC, Intel Xeon)."]}